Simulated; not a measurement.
{"formula": "B6O", "space_group": "R-3m", "property": "Seebeck coefficient against doping and temperature", "of": {"carriers": "electrons"}, "method": {"name": "Boltzmann equation at a constant relaxation time, on r²SCAN's bands with spin–orbit coupling", "program": "The DFT code and BoltzTraP2 26.3.1"}, "notes": ["BoltzTraP2 interpolated the bands from 241 k-points that symmetry leaves distinct, and misses further points near the edges by about 1 meV.", "Each mass is that of one parabolic band with as many electrons and the same conductivity or Seebeck coefficient.", "The values without an axis are for grains of all orientations side by side.", "While one sign of carrier conducts, the coefficient depends on how the relaxation time changes with energy, and not on its length. The second set of values has scattering in proportion to the density of states, which in doped crystals missed measurements by more, nearly always falling short, and sometimes had the wrong sign.", "The highest power factor is sought among the dopings of 10¹⁷ to 10²¹ per cm³ that give the coefficient the carriers' own sign, and leave the Fermi level within 0.5 eV of the gap.", "Doping only moves the Fermi level in the static crystal's bands, which is crude at 10²¹ per cm³. Phonon drag and polarons are left out, and whether the crystal can be so doped or so heated isn't calculated.", "The remaining notes are on the crystal's structure and ground state.", "The gap in r²SCAN is typically 20 to 30% too narrow, by our tests."], "caution": "Some of these results are doubtful; see the notes after them.", "structure": {"cell": {"a": 5.372, "c": 12.28}, "sites": [["B", "18h", 0.1105, 0.8895, 0.3875], ["B", "18h", 0.1581, 0.8419, 0.1404], ["O", "6c", 0, 0, 0.1218]], "relaxed_in": "r²SCAN", "starting_structure": "a measured one from the Crystallography Open Database"}, "values": {"net_doping_per_cm3": [1e+18, 1e+19, 1e+20, 1e+21], "seebeck_coefficient_microvolt_per_K": {"300 K": [-351, -167, -46, null], "600 K": [-441, -248, -89, null], "900 K": [-494, -299, -125, null]}, "seebeck_coefficient_with_scattering_by_density_of_states_microvolt_per_K": {"300 K": [-304, -128, -28, null], "600 K": [-393, -203, -58, null], "900 K": [-445, -251, -87, null]}, "seebeck_coefficient_by_axis_microvolt_per_K": {"a": {"300 K": [-352, -167, -46, null], "600 K": [-441, -248, -89, null], "900 K": [-494, -299, -125, null]}, "c": {"300 K": [-351, -167, -46, null], "600 K": [-441, -248, -89, null], "900 K": [-494, -299, -125, null]}}, "conductivity_over_relaxation_time_1e18_per_ohm_m_s": {"300 K": [0.085, 0.84, 8.0, null], "600 K": [0.083, 0.82, 7.9, null], "900 K": [0.081, 0.81, 7.8, null]}, "conductivity_over_relaxation_time_by_axis_1e18_per_ohm_m_s": {"a": {"300 K": [0.077, 0.76, 7.2, null], "600 K": [0.075, 0.75, 7.1, null], "900 K": [0.073, 0.73, 7.0, null]}, "c": {"300 K": [0.1, 1.0, 9.5, null], "600 K": [0.099, 0.98, 9.4, null], "900 K": [0.096, 0.96, 9.2, null]}}, "fermi_level_above_the_conduction_band_bottom_eV": {"300 K": [-0.04, 0.04, 0.23, null], "600 K": [-0.13, 0.0, 0.22, null], "900 K": [-0.25, -0.06, 0.2, null]}, "conductivity_mass_in_electron_masses": {"300 K": [0.33, 0.33, 0.35, null], "600 K": [0.34, 0.34, 0.36, null], "900 K": [0.35, 0.35, 0.36, null]}, "seebeck_mass_in_electron_masses": {"300 K": [0.33, 0.33, 0.34, null], "600 K": [0.33, 0.33, 0.34, null], "900 K": [0.34, 0.34, 0.34, null]}, "highest_power_factor_over_relaxation_time_1e10_W_per_m_K2_s": {"300 K": 2.4, "600 K": 6.7, "900 K": 12}, "doping_at_that_power_factor_per_cm3": {"300 K": 2e+19, "600 K": 5e+19, "900 K": 9e+19}, "seebeck_coefficient_at_that_power_factor_microvolt_per_K": {"300 K": -130, "600 K": -131, "900 K": -135}, "gap_of_these_bands_eV": 2.13}, "ground_state": {"method": "r²SCAN", "program": "dft", "energy_above_hull_meV_per_atom": 0, "magnetic_order": "none"}, "notes_on_the_results": {"notes": ["The bands have a gap of 2.13 eV, against a gap of 2.13 eV without spin–orbit coupling.", "Within 0.3 eV of their bottom, the conduction bands have minima at the zone-boundary point k = (0, 0, 1.5) (one valley). Here k is in the reciprocal axes of the conventional cell. Valleys with a barrier of under 15 meV between them count as one.", "A null Seebeck coefficient at one doping is where the Fermi level would lie over 0.5 eV beyond the gap, which wasn't calculated."], "on_the_method": {"known_error": "In our only tests with gaps over 1 eV in r²SCAN, on three oxides and TiCoSb, whose gaps reach 2.2 eV, it fell short of all 14 measured coefficients, typically by a third."}}, "run_times": {"this_property": ["r²SCAN+SOC single point with band energies, 3 runs (14 atoms, 108 k-points): from 7 s (bands at 49 k-points) to 13 s (bands at 159 k-points) on 16 vCPUs (AMD EPYC), summing to 28 s.", "BoltzTraP2, band interpolation and Boltzmann transport (14 atoms, 3 bands, 241 irreducible k-points): 7 s on 4 vCPUs (AMD EPYC).", "BoltzTraP2, band interpolation and search for valleys (14 atoms, 3 bands, 241 irreducible k-points): 4 s on 4 vCPUs (AMD EPYC).", "Together these used 8.2 vCPU-minutes."]}}